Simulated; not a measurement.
{"formula": "La5GeBi2", "space_group": "Pbam", "property": "electric field gradients and quadrupole couplings", "method": {"name": "r²SCAN+rVV10", "program": "dft", "known_error": "These runs use the DFT code's usual PAW data, as the ground state did."}, "notes": ["Spin–orbit coupling is left out, which can move the gradients at and beside Bi. In our tests it moved some heavy elements' by next to nothing, and Bi's in Bi₂Se₃ by over half.", "At La1, La2, La3 and Ge, a coarser mesh of k-points may change the gradient by up to a quarter, or by 0.04 × 10²¹ V/m² where it is small.", "The gradients are those of the magnetic state, whose order, uneven filling of the orbitals or slight distortion can give a site a gradient or an asymmetry that the structure's symmetry forbids. Where it makes a site's atoms differ, the largest is given. An NQR line leaves out the hyperfine field of that order, which would split it."], "caution": "The crystal's structure or ground state is in some doubt; see the notes after the results.", "values": {"sites": {"La1": {"Vzz_1e21_V_per_m2": 21.2, "asymmetry": 0.59, "isotope": "139La", "quadrupole_coupling_size_MHz": 105, "highest_NQR_line_MHz": 21.8}, "La2": {"Vzz_1e21_V_per_m2": -3.5, "asymmetry": 0.4, "isotope": "139La", "quadrupole_coupling_size_MHz": 17.4, "highest_NQR_line_MHz": 3.67}, "La3": {"Vzz_1e21_V_per_m2": 6.23, "asymmetry": 0.75, "isotope": "139La", "quadrupole_coupling_size_MHz": 31.0, "highest_NQR_line_MHz": 6.25}, "Ge": {"Vzz_1e21_V_per_m2": 6.33, "asymmetry": 0.15, "isotope": "73Ge", "quadrupole_coupling_size_MHz": 30.0, "highest_NQR_line_MHz": 4.99}, "Bi": {"Vzz_1e21_V_per_m2": -12.1, "asymmetry": 0.29, "Vzz_axis": "along c", "isotope": "209Bi", "quadrupole_coupling_size_MHz": 124, "highest_NQR_line_MHz": 20.5}}}, "structure": {"cell": {"a": 8.614, "b": 13.128, "c": 4.677}, "sites": [["La", "2a", 0, 0, 0], ["La", "4g", 0.1363, 0.2935, 0], ["La", "4h", 0.2049, 0.5618, 0.5], ["Ge", "2c", 0, 0.5, 0], ["Bi", "4h", 0.0864, 0.8235, 0.5]], "relaxed_in": "r²SCAN+rVV10", "starting_structure": "a calculated one from the Alexandria database"}, "ground_state": {"method": "r²SCAN+rVV10", "program": "dft", "energy_above_hull_meV_per_atom": 22, "magnetic_order": "antiferromagnetic"}, "notes_on_the_results": {"notes": ["The gradients are for atoms at rest. Vzz is the tensor's principal value of largest size. A coupling is the size of eQVzz/h, for the isotope's tabulated quadrupole moment Q (Stone, IAEA, INDC(NDS)-0833, 2021, and for Bi arXiv:2503.19488). A site's number counts its element's sites in the structure's order.", "By Löwdin's projections in the DFT code, Bi's p orbital along the axis of Vzz holds 1.27 electrons, and the two across it 1.26 each on average. These counts move charge from anions to cations, so they compare only between sites with like neighbours, and to about 0.03 electron. In our tests an imbalance of under 0.2 electron followed the gradient poorly.", "The remaining notes are on the crystal's structure and ground state.", "The crystal lies 22 meV per atom above another structure of this formula, one built by analogy with a form of Ce₅GeBi₂, in space group Pnma.", "DFT often gives a metal weak moments that the real one lacks, so this one's may not be real."]}, "run_times": {"this_property": ["r²SCAN+rVV10 single point with electric field gradients (16 atoms, 384 k-points, spin-polarised): 7.5 min on 16 vCPUs (Intel Xeon).", "r²SCAN+rVV10 single point with electric field gradients on a coarser k-mesh as a check (16 atoms, 180 k-points, spin-polarised): 5.3 min on 16 vCPUs (Intel Xeon).", "r²SCAN+rVV10 single point, 2 runs (16 atoms, 180 k-points, spin-polarised): 5.8 to 6.2 min each on 16 vCPUs (Intel Xeon).", "Together these used 6.6 vCPU-hours."]}}